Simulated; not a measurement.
{"formula": "Ca2Cu3Si", "space_group": "R-3m", "property": "Bader charges", "method": {"name": "r²SCAN, with Bader's analysis of the density", "program": "our DFT code", "known_error": "In our tests on over 100 crystals, our DFT code's and VASP's mean charges of an element differed by 0.01 e in the median, and by about 0.3 e at most, in perchlorates, where our DFT code's match a calculation with all the electrons."}, "notes": ["A Bader charge is not an oxidation state: in a salt it's usually smaller, and in an alloy it also counts how the atoms share the space.", "Our own script averages the atoms' charges, and gives any maximum of the density on a bond between two like atoms of a non-metal or metalloid to those atoms.", "Electrons between the atoms, as in an electride, count as an atom's unless the density has a maximum there."], "caution": "The crystal's structure or ground state is in some doubt; see the notes after the results.", "structure": {"cell": {"a": 5.307, "c": 12.523}, "sites": [["Ca", "6c", 0, 0, 0.3742], ["Cu", "9d", 0.5, 0, 0.5], ["Si", "3a", 0, 0, 0]], "relaxed_in": "r²SCAN", "starting_structure": "a calculated one from the Alexandria database"}, "values": {"mean_charges_e": {"Ca": 1.29, "Cu": -0.6, "Si": -0.78}, "mean_basin_volumes_Å3": {"Ca": 13.2, "Cu": 18.0, "Si": 21.5}}, "ground_state": {"method": "r²SCAN", "program": "our DFT code", "energy_above_hull_meV_per_atom": 94, "magnetic_order": "none"}, "notes_on_the_results": {"notes": ["The remaining notes are on the crystal's structure and ground state.", "Another structure of this formula, one built by analogy with a form of Mg₂Cu₃Si, in space group P6_3/mmc, lies 54 meV per atom below the crystal."]}, "run_times": {"this_property": ["Our DFT code, r²SCAN single point with Bader charges (6 atoms, 1,024 k-points): 14 s on 4 vCPUs (Intel Xeon)."]}}